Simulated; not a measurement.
{"formula": "CoCrGeO6", "space_group": "P4_2nm", "property": "relaxed structure and formation energy", "method": {"name": "r²SCAN+U (U = 2.3 eV on Co and 1 eV on Cr)", "program": "dft", "known_error": "On oxides and halides with a U in our tests, it missed measured formation enthalpies by 0.03 eV per atom and volumes by 1% on average. Its competing phases and elements may have used one too. Put on one zero, their energies agreed within 0.13 meV per atom in nine of ten, but about one magnetic run in fifty ended in another state."}, "notes": ["A learned potential took the relaxation's first steps, and DFT finished it. No distortion of lower symmetry was looked for, except any that an order of spins or orbitals brings, so the crystal may be unstable against one.", "The hull is built from a list of measured and predicted phases of these elements, in the same method. Most of those were relaxed by a learned potential and then loosely by DFT, which in a few left the potential's cell as it was.", "The energies of the metals with a U, and of O₂, F₂ and Cl₂, each have a shift that is fitted to measured formation enthalpies.", "A label such as O1 counts that element's sites, in the structure's order.", "The formation energy is relative to Co's fitted energy, Cr's fitted energy, diamond Ge and O₂'s fitted energy.", "Our list of phases has no other structure of this formula, so none was compared.", "r²SCAN+U can choose the wrong magnetic order, or give one to a crystal that really has none."], "caution": "Some of these results are doubtful; see the notes after them.", "structure": {"cell": {"a": 4.359, "c": 8.63}, "sites": [["Co", "2a", 0, 0, 0], ["Cr", "2a", 0, 0, 0.3333], ["Ge", "2a", 0, 0, 0.6678], ["O", "4c", 0.1963, 0.1963, 0.8333], ["O", "4c", 0.1952, 0.1952, 0.1676], ["O", "4c", 0.1964, 0.1964, 0.5002]], "relaxed_in": "r²SCAN+U (U = 2.3 eV on Co and 1 eV on Cr)", "before_relaxation": {"source": "a calculated one from the Alexandria database", "space_group": "P4_2nm", "cell": {"a": 4.414, "c": 8.802}, "sites": [["Co", "2a", 0, 0, 0], ["Cr", "2a", 0, 0, 0.3327], ["Ge", "2a", 0, 0, 0.6667], ["O", "4c", 0.1929, 0.1929, 0.8341], ["O", "4c", 0.1953, 0.1953, 0.1644], ["O", "4c", 0.2003, 0.2003, 0.5014]]}}, "values": {"formation_energy_eV_per_atom": -1.599, "energy_above_hull_meV_per_atom": 98, "band_gap_eV": 0.0, "states_at_fermi_level_per_eV_per_atom": 0.09, "unenhanced_sommerfeld_coefficient_mJ_per_K2_per_mol_of_atoms": 0.21, "density_g_per_cm3": 5.66, "volume_Å3_per_atom": 9.11, "magnetic_order": "ferromagnetic", "kind_of_order_is_decided_in_this_method": true, "net_moment_μB_per_formula_unit": 1.0, "dimensions_of_bonding": 3, "is_polar": true, "nearest_neighbours_Å": {"Co–O": 1.87, "Cr–O": 1.87, "Ge–O": 1.87}, "neighbours": {"Co": "6 O (2 at 1.87 and 4 at 1.88 Å) [CoO₆ octahedron, angles 80 to 100°]", "Cr": "6 O (4 at 1.87 and 2 at 1.88 Å) [CrO₆ octahedron, angles 80 to 100°]", "Ge": "6 O (2 at 1.87, 2 at 1.88 and 2 at 1.89 Å) [GeO₆ octahedron, angles 80 to 100°]", "O1": "1 Ge at 1.87 Å, 1 Cr at 1.87 Å and 1 Co at 1.88 Å", "O2": "1 Cr at 1.87 Å, 1 Ge at 1.88 Å and 1 Co at 1.88 Å", "O3": "1 Co at 1.87 Å, 1 Cr at 1.88 Å and 1 Ge at 1.89 Å"}, "shortest_distances_of_other_pairs_Å": {"Co–Ge": 2.87, "Co–Cr": 2.88, "Cr–Ge": 2.89}, "lowest_mixture_of_other_formulas": [{"formula": "CoCrO4", "space_group": "Cmcm", "share_of_atoms": 0.667, "formation_energy_eV_per_atom": -1.587, "structure_is_from": "the Materials Project"}, {"formula": "GeO2", "space_group": "P4_2/mnm", "share_of_atoms": 0.333, "formation_energy_eV_per_atom": -1.917, "structure_is_from": "the Materials Project"}], "energy_above_that_mixture_meV_per_atom": 98}, "notes_on_the_results": {"notes": ["The states at the Fermi level are averaged over about 0.1 eV. Its bands overlap so little that this average may be what gives it most of them, so they and the Sommerfeld coefficient are only rough.", "Through its 6 O, Co shares edges with 1 Cr and 1 Ge, and corners with 4 Cr and 4 Ge. Through its 6 O, Cr shares edges with 1 Co and 1 Ge, and corners with 4 Co and 4 Ge. Through its 6 O, Ge shares edges with 1 Co and 1 Cr, and corners with 4 Co and 4 Cr.", "Occupations of the d shells' natural orbitals, out of 1 for each spin, with U = 2.3 eV on Co and 1 eV on Cr: Co, majority 0.99 × 3, 0.35, 0.33 and minority 0.99, 0.96, 0.84, 0.38, 0.36; Cr, majority 0.97, 0.71, 0.51, 0.43, 0.40 and minority 0.34 × 2, 0.23, 0.19, 0.10.", "The electrons with a U may settle in several states, and this is the lowest that a search found in this cell.", "It has no gap, as the valence and conduction bands overlap, by at least 0.09 eV.", "The crystal comes out as a metal with its U, which suits insulators: a U favours moments, and an order of charges or orbitals that would open a gap can be missed."]}, "run_times": {"relaxation_and_ground_state": ["The learned potential PET-OMat, first guess at the structure, which DFT may not use (18 atoms): 10 s on 4 vCPUs (AMD EPYC).", "r²SCAN+U single point, 19 runs (18 atoms): from 14 s (36 k-points, spin-polarised, light settings) to 96 s (216 k-points, spin-polarised) on 4 vCPUs (AMD EPYC), summing to 9.7 min.", "r²SCAN+U single point, 18 runs (spin-polarised): from 17 s (18 atoms, 192 k-points, light settings) to 2.5 min (36 atoms, 256 k-points) on 16 vCPUs (AMD EPYC), summing to 15 min.", "r²SCAN+U search for the lowest filling of the orbitals, 3 runs (18 atoms, 18 k-points, spin-polarised, light settings): 20 s to 3.5 min each on 4 vCPUs (AMD EPYC), summing to 6.8 min.", "r²SCAN+U relaxation, 7 runs (spin-polarised): from 23 s (18 atoms, 216 k-points, 5 steps) to 2.8 min (36 atoms, 72 k-points, 7 steps) on 16 vCPUs (AMD EPYC), summing to 9.1 min.", "r²SCAN+U single point with band energies, 4 runs (18 atoms, 512 k-points, spin-polarised): from 24 s (bands at 11 k-points) to 70 s (bands at 425 k-points) on 16 vCPUs (AMD EPYC), summing to 2.7 min.", "Together these used 8.3 vCPU-hours."]}}